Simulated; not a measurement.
{"formula": "Sr2HoTaO6", "space_group": "P2_1/c", "property": "Bader charges", "method": {"name": "r²SCAN, with Bader's analysis of the density", "program": "our DFT code", "known_error": "In our tests on ten compounds of lanthanides with 4f in the core, our DFT code's charge on the lanthanide was 0.03 to 0.08 e higher than VASP's, and no other element's differed by more."}, "notes": ["A Bader charge is not an oxidation state: in a salt it's usually smaller, and in an alloy it also counts how the atoms share the space.", "Our own script averages the atoms' charges, and gives any maximum of the density on a bond between two like atoms of a non-metal or metalloid to those atoms.", "The values leave out spin–orbit coupling.", "The remaining notes are on the crystal's structure and ground state.", "Ho is calculated as trivalent, with its 4f electrons held in the core, so their moment and levels are left out. Its PAW file is pslibrary's, regenerated with an added f projector that was set by agreement with VASP.", "The gap in r²SCAN is usually too narrow, but the 4f levels that are left out, above all Pr's and Tb's, can really lie inside a wide gap, and make the real one narrower still.", "The ground state's values with spin–orbit coupling are our DFT code's without it, plus the changes that VASP finds in r²SCAN, since our DFT code can't add it with our PAW files that hold 4f electrons in the core."], "values": {"mean_charges_e": {"Sr": 1.62, "Ho": 2.17, "Ta": 3.01, "O": -1.4}, "mean_basin_volumes_Å3": {"Sr": 16.5, "Ho": 12.6, "Ta": 8.9, "O": 14.2}}, "structure": {"cell": {"a": 5.799, "b": 5.867, "c": 10.051, "beta": 125.05}, "sites": [["Sr", "4e", 0.2577, 0.035, 0.7497], ["Ho", "2a", 0, 0, 0], ["Ta", "2d", 0.5, 0, 0.5], ["O", "4e", 0.1856, 0.0224, 0.2647], ["O", "4e", 0.2672, 0.6989, 0.0403], ["O", "4e", 0.3472, 0.2261, 0.0436]], "relaxed_in": "r²SCAN", "starting_structure": "a calculated one from the Materials Project"}, "ground_state": {"method": "r²SCAN", "program": "our DFT code", "energy_above_hull_meV_per_atom": 0, "magnetic_order_without_4f_moments": "none"}, "run_times": {"this_property": ["Our DFT code, r²SCAN single point with Bader charges (20 atoms, 150 k-points): 13 s on 16 vCPUs (AMD EPYC)."]}}